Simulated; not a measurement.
{"formula": "CuAuZn2", "space_group": "I4/mmm", "property": "relaxed structure and formation energy", "method": {"name": "r²SCAN", "program": "our DFT code", "known_error": "On alloys and other crystals with few anions or none in our tests, it missed measured formation enthalpies by 0.05 eV per atom and volumes by 1.5% on average. Its competing phases and elements may have used any of our builds. Put on one zero, their energies agreed within 0.13 meV per atom in nine of ten, but about one magnetic run in fifty ended in another state."}, "notes": ["The values with spin–orbit coupling rest on a further run, with no atom moved. All the others leave it out. In our tests on six compounds, our DFT code and VASP differed by 0.01 eV per atom on average in the coupling's effect on the formation energy.", "The hull is built from a list of measured and predicted phases of these elements, in the same method. Most of those were relaxed by a learned potential and then loosely by DFT, which in a few left the potential's cell as it was.", "In our tests the cohesive energies of 22 transition metals missed by 0.4 eV per atom on average, and a compound carries its elements' errors in proportion.", "The states at the Fermi level are averaged over about 0.1 eV.", "The formation energy is relative to fcc Cu, fcc Au and hcp Zn."], "structure": {"cell": {"a": 3.94, "c": 7.268}, "sites": [["Cu", "2a", 0, 0, 0], ["Au", "2b", 0, 0, 0.5], ["Zn", "4d", 0, 0.5, 0.25]], "relaxed_in": "r²SCAN", "before_relaxation": {"source": "a calculated one from the Alexandria database", "space_group": "I4/mmm", "cell": {"a": 3.968, "c": 7.498}, "sites": [["Cu", "2a", 0, 0, 0], ["Au", "2b", 0, 0, 0.5], ["Zn", "4d", 0, 0.5, 0.25]]}}, "values": {"formation_energy_eV_per_atom": -0.166, "energy_above_hull_meV_per_atom": 6, "cohesive_energy_eV_per_atom": 2.73, "band_gap_eV": 0.0, "states_at_fermi_level_per_eV_per_atom": 0.24, "unenhanced_sommerfeld_coefficient_mJ_per_K2_per_mol_of_atoms": 0.58, "density_g_per_cm3": 11.52, "volume_Å3_per_atom": 14.1, "magnetic_order": "none", "formation_energy_with_spin_orbit_eV_per_atom": -0.178, "band_gap_with_spin_orbit_eV": 0.0, "states_at_fermi_level_with_spin_orbit_per_eV_per_atom": 0.25, "dimensions_of_bonding": 3, "is_polar": false, "nearest_neighbours_Å": {"Au–Zn": 2.68, "Cu–Zn": 2.68}, "neighbours": {"Cu": "8 Zn at 2.68 Å and 4 Au at 2.79 Å [cuboctahedron]", "Au": "8 Zn at 2.68 Å and 4 Cu at 2.79 Å [cuboctahedron]", "Zn": "4 Cu at 2.68 Å, 4 Au at 2.68 Å and 4 Zn at 2.79 Å [cuboctahedron]"}, "shortest_distances_of_other_pairs_Å": {"Cu–Cu": 3.94, "Au–Au": 3.94}, "lowest_mixture_of_other_formulas": [{"formula": "AuZn", "space_group": "P2_13", "share_of_atoms": 0.5, "formation_energy_eV_per_atom": -0.232, "structure_is_by_analogy": true}, {"formula": "Cu5Zn8", "space_group": "I-43m", "share_of_atoms": 0.342, "formation_energy_eV_per_atom": -0.126, "structure_is_from": "the Materials Project"}, {"formula": "Cu3Zn", "space_group": "I4/mmm", "share_of_atoms": 0.158, "formation_energy_eV_per_atom": -0.076, "structure_is_by_analogy": true}], "energy_above_that_mixture_meV_per_atom": 5}, "measured": ["Measured on Zn2CuAu (Fm-3m): volume 14.26 Å³/atom (diffraction).", "Measured on Zn2CuAu (Fm-3m): volume 14.38 Å³/atom (diffraction)."], "notes_on_the_results": {"notes": ["DFT reaches this structure both by itself and after a learned potential has taken the relaxation's first steps. No distortion of lower symmetry was looked for, except any that an order of spins or orbitals brings, so the crystal may be unstable against one.", "The crystal lies 6 meV per atom above another structure of this formula, one from Alexandria in space group I-4m2. That structure has a formation energy of −0.172 eV per atom and 14.1 Å³ per atom, and is listed with 4 atoms in its primitive cell. On its own mesh of k-points, that structure's gap is zero in r²SCAN.", "The AuZn in the mixture lies 10 meV per atom below a measured form, which is in space group Pm-3m (COD 1510322).", "Another structure of this formula, a measured one (COD 1510118) in space group Fm-3m, lies 9 meV per atom above the crystal.", "No lower state came from starting with parallel spins."]}, "run_times": {"relaxation_and_ground_state": ["The learned potential PET-MAD, first guess at the structure, which DFT may not use (4 atoms): 13 s on 4 vCPUs (AMD EPYC).", "Our DFT code, r²SCAN single point, 8 runs (4 atoms): from 6 s (600 k-points, light settings) to 11 s (600 k-points, spin-polarised, light settings) on 4 vCPUs (Intel Xeon), summing to 65 s.", "Our DFT code, r²SCAN relaxation, 3 runs (4 atoms): from 9 s (245 k-points, 5 steps) to 16 s (9×9×9 k-mesh, 7 steps) on 4 vCPUs (Intel Xeon), summing to 39 s.", "Our DFT code, r²SCAN relaxation, 2 runs (4 atoms, 3,888 k-points): 12 s (6 steps) and 13 s (11 steps) on 16 vCPUs.", "Our DFT code, r²SCAN single point with band energies (4 atoms, 800 k-points, bands at 301 k-points): 22 s on 4 vCPUs (Intel Xeon).", "Our DFT code, r²SCAN single point with density of states (4 atoms, 15×15×15 k-mesh): 17 s on 4 vCPUs (Intel Xeon).", "Our DFT code, r²SCAN+SOC single point with density of states (4 atoms, 15×15×15 k-mesh): 21 s on 16 vCPUs (Intel Xeon).", "Together these used 23 vCPU-minutes."]}}